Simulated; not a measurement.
{"material": "amorphous In₇₉Sn₁₃Ga₈ oxide", "family": "amorphous oxide semiconductors", "design": {"base": "In", "second": "Sn", "second_percent": 13, "third": "Ga", "third_percent": 8, "fourth": null, "fourth_percent": 0}, "nominal_atomic_percent": {"Ga": 3.12, "In": 30.8, "O": 61.01, "Sn": 5.07}, "method": "The learned potential PET-MAD-S 1.6 cooled 6 melts of about 100 atoms (starting temperature 3400 to 3600 K) at 76 to 670 K/ps, with its pressure corrected to DFT's, to 45% of their starting temperature, and then to 300 K in a few ps. r²SCAN+rVV10 then relaxed each glass's atoms and volume at 0 K. Springs kept the hot anions from pairing. So fast a quench leaves more disorder than a real glass has, and the composition may really crystallise or unmix. VASP then calculated the cells in r²SCAN+rVV10 at one k-point, without spin. A cell counts as relaxed if no force is over 0.15 eV/Å. A learned potential proposes how the ions follow a strain or a field, and directions in which it slides are pinned. That can leave one cell's modulus a fifth too high. The moduli are Voigt's averages, an upper bound. Neighbours are counted within 1.32 times the cation's usual distance to its three nearest anions, and their means are over the cations. The mean bond length averages each kind of bond's median. The formation energy is from the elements' crystals and molecules, whose runs had their own cutoff and k-meshes, with no correction. The electrons' responses are plain r²SCAN's. ε∞ is from our DFT code, by perturbation theory on a 3×3×3 mesh, with the cells as VASP had relaxed them. The ions' part of κ is VASP's, with Born charges from a finite field at one k-point. The spectrum is VASP's, of independent electrons on a 3×3×3 mesh, with the empty bands raised by HSE06's shift. Tauc's line is fitted where α is 30,000 to 200,000 per cm, and no gap is given where it ends well below the cells' lowest transitions. The index is at 633 nm, from our DFT code's ε∞, with that spectrum's dispersion.", "check_against_measurements": {"summary": "Against measurements on dense films and bulk glasses of oxides and oxynitrides, this method's mean error, and its root-mean-square error in a change, were: density 1% low and 5% (45 cases); Young's modulus 18% low and 21% (29 cases); index 1% high and 3% (34 cases); dielectric constant κ 3% low and 37% (76 cases); Tauc gap 13% low and 23% (31 cases, and 1 with no value). Over amorphous materials of all sorts, they were 1% high and 2% for 50 bond lengths, and 1% high and 13% for 53 coordination numbers. No formation energy or thermal conductivity was compared. Those cases had ε∞ from VASP's finite field at one k-point, so the index and κ with our DFT code's ε∞ haven't been compared with measurements.", "properties": {"density": {"bar": "met", "least_change_taken_as_resolved": "12%"}, "Young's modulus": {"bar": "missed, with an error in a change of 21% (23% among films), against a bar of 11% and 64% for predicting no change", "least_change_taken_as_resolved": "26%"}, "refractive index": {"bar": "missed, with an error in a change of 4.1% among films, against a bar of 3.5% and 19% for predicting no change", "least_change_taken_as_resolved": "7%"}, "dielectric constant κ": {"bar": "missed, with an error in a change of 37% (45% among films), against a bar of 15% and 90% for predicting no change", "least_change_taken_as_resolved": "57%"}, "mean bond length": {"bar": "missed, with an error in a change of 2.7% among films, against a bar of 2% and 22% for predicting no change", "least_change_taken_as_resolved": "4%"}, "mean coordination number": {"bar": "missed, with an error in a change of 13% (15% among films), against a bar of 10% and 69% for predicting no change", "least_change_taken_as_resolved": "17%"}}}, "density_g_per_cm3": {"mean": 6.775, "standard_error": 0.033, "cells": 6}, "youngs_modulus_gpa": {"mean": 114.063, "standard_error": 3.154, "cells": 6}, "refractive_index": {"mean": 2.185, "standard_error": 0.005, "cells": 4}, "static_dielectric_constant": {"mean": 16.927, "standard_error": 0.558, "cells": 4}, "mean_coordination": {"mean": 5.679, "standard_error": 0.025, "cells": 6}, "mean_bond_length_angstrom": {"mean": 2.139, "standard_error": 0.003, "cells": 6}, "formation_energy_ev_per_atom": {"mean": -1.8, "standard_error": 0.005, "cells": 6}, "reuss_lower_bound_on_youngs_modulus_gpa": 101.206, "neighbours": {"Ga": {"O": {"number": 4.895, "median_distance_angstrom": 1.935}}, "In": {"O": {"number": 5.741, "median_distance_angstrom": 2.169}}, "O": {"Ga": {"number": 0.254, "median_distance_angstrom": 1.935}, "In": {"number": 2.902, "median_distance_angstrom": 2.169}, "Sn": {"number": 0.475, "median_distance_angstrom": 2.062}}, "Sn": {"O": {"number": 5.8, "median_distance_angstrom": 2.062}}}, "notes_on_the_results": {"remarks": ["3 of the 6 melts showed Bragg peaks at first, and ended amorphous only when cooled again, faster.", "HSE06's highest filled and lowest empty levels at Γ, which may be a defect's, lie 2.20, 2.07, 2.04, 2.26 eV apart in the cells. It puts the six levels on each side of the gap 1.07 eV further apart, on average, than r²SCAN does.", "No Tauc gap is given, since the fitted line ends below the cells' lowest transitions.", "The cells' own indices are 2.188, 2.191, 2.191, 2.170, and those cells' mean density is 6.760 g/cm³."]}, "run_times": ["r²SCAN response to a field in our DFT code, 4 runs (100 atoms): 29 to 34 s each on one H100."]}